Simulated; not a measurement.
{"formula": "Ag2HgSnF8", "space_group": "P2/m", "property": "electric field gradients and quadrupole couplings", "method": {"name": "r²SCAN", "program": "dft", "known_error": "These runs use's own PAW data, which differ from the ground state's."}, "notes": ["The gradients are for atoms at rest. Vzz is the tensor's principal value of largest size. A coupling is the size of eQVzz/h, for the isotope's tabulated quadrupole moment Q (Stone, IAEA, INDC(NDS)-0833, 2021). A site's number counts its element's sites in the structure's order.", "Spin–orbit coupling is left out, which can move the gradients at and beside Hg and Sn. In our tests it moved some heavy elements' by next to nothing, and Bi's in Bi₂Se₃ by over half.", "We haven't compared a gradient at Hg with measurement, so the known error doesn't cover it.", "The remaining notes are on the crystal's structure and ground state.", "r²SCAN puts Cu's and Ag's filled d levels too high, so such a compound's gap is typically 1 to 2 eV too narrow, and can close."], "structure": {"cell": {"a": 4.941, "b": 7.449, "c": 5.289, "beta": 93.52}, "sites": [["Ag", "2i", 0, 0.2542, 0], ["Hg", "1g", 0.5, 0, 0.5], ["Sn", "1h", 0.5, 0.5, 0.5], ["F", "2m", 0.1767, 0, 0.2449], ["F", "2n", 0.1667, 0.5, 0.2753], ["F", "4o", 0.3588, 0.3043, 0.7103]], "relaxed_in": "r²SCAN", "starting_structure": "a calculated one from the Alexandria database"}, "values": {"sites": {"Ag": {"Vzz_1e21_V_per_m2": 2.59, "asymmetry": 0.05}, "Hg": {"Vzz_1e21_V_per_m2": -42.3, "asymmetry": 0.58, "Vzz_axis": "towards a neighbouring F", "isotope": "201Hg", "quadrupole_coupling_size_MHz": 395, "highest_NQR_line_MHz": 209}, "Sn": {"Vzz_1e21_V_per_m2": 4.56, "asymmetry": 0.13}, "F1": {"Vzz_1e21_V_per_m2": 16.2, "asymmetry": 0.27}, "F2": {"Vzz_1e21_V_per_m2": 11.4, "asymmetry": 0.34}, "F3": {"Vzz_1e21_V_per_m2": 11.1, "asymmetry": 0.36}}}, "ground_state": {"method": "r²SCAN", "program": "dft", "energy_above_hull_meV_per_atom": 23, "magnetic_order": "none"}, "run_times": {"this_property": ["r²SCAN single point with electric field gradients (12 atoms, 224 k-points): 18 s on 4 vCPUs (Intel Xeon)."]}}